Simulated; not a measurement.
{"formula": "Li3SmY2Se6", "space_group": "C2/m", "property": "relaxed structure and formation energy", "method": {"name": "r²SCAN", "program": "our DFT code", "known_error": "On compounds of trivalent lanthanides with 4f in the core in our tests, it missed measured volumes by 1.5% and five formation enthalpies by 0.1 eV per atom on average. Its competing phases and elements may have used any of our builds. Put on one zero, their energies agreed within 0.13 meV per atom in nine of ten, but about one magnetic run in fifty ended in another state."}, "notes": ["A learned potential took the relaxation's first steps, and DFT finished it. No distortion of lower symmetry was looked for, except any that an order of spins or orbitals brings, so the crystal may be unstable against one.", "The hull is built from a list of measured and predicted phases of these elements, in the same method. Most of those were relaxed by a learned potential and then loosely by DFT, which in a few left the potential's cell as it was.", "A label such as Li1 counts that element's sites, in the structure's order.", "Our list of phases has no other structure of this formula, so none was compared.", "Sm is calculated as trivalent, with its 4f electrons held in the core, so their moment and levels are left out. Its PAW file is pslibrary's, regenerated with an added f projector that was set by agreement with VASP.", "Holding 4f in the core leaves false steps in formation energy from one lanthanide to the next. The energy above the hull mostly cancels these steps. A frozen 4f shell overstates the lanthanides' contraction. In our r²SCAN tests against measured cells, insulators' volumes were typically 2% too large with Pr or Nd and 1 to 2% too small with Dy to Tm, against 0.5% too large with Y, La or Lu. Sm's empty 4f level may really lie below the conduction band, and narrow the gap.", "The gap in r²SCAN is typically 20 to 30% too narrow, by our tests."], "structure": {"cell": {"a": 7.084, "b": 12.27, "c": 6.917, "beta": 109.95}, "sites": [["Li", "2a", 0, 0, 0], ["Li", "4g", 0, 0.3318, 0], ["Sm", "2d", 0, 0.5, 0.5], ["Y", "4h", 0, 0.1666, 0.5], ["Se", "4i", 0.2463, 0, 0.7535], ["Se", "8j", 0.2467, 0.1691, 0.2474]], "relaxed_in": "r²SCAN", "before_relaxation": {"source": "a calculated one from the Alexandria database", "space_group": "C2/m", "cell": {"a": 7.102, "b": 12.304, "c": 6.925, "beta": 109.96}, "sites": [["Li", "2a", 0, 0, 0], ["Li", "4g", 0, 0.3324, 0], ["Sm", "2d", 0, 0.5, 0.5], ["Y", "4h", 0, 0.1666, 0.5], ["Se", "4i", 0.2468, 0, 0.7555], ["Se", "8j", 0.2462, 0.1691, 0.2454]]}}, "values": {"formation_energy_eV_per_atom": -1.954, "energy_above_hull_meV_per_atom": 1, "band_gap_eV": 1.92, "gap_is_direct": false, "least_direct_gap_eV": 2.45, "density_g_per_cm3": 4.84, "volume_Å3_per_atom": 23.55, "magnetic_order_without_4f_moments": "none", "dimensions_of_bonding": 3, "is_polar": false, "nearest_neighbours_Å": {"Li–Se": 2.82, "Y–Se": 2.86, "Sm–Se": 2.9}, "neighbours": {"Li1": "6 Se (2 at 2.83 and 4 at 2.87 Å) [LiSe₆ octahedron]", "Li2": "6 Se (2 at 2.82, 2 at 2.87 and 2 at 2.88 Å) [LiSe₆ octahedron]", "Sm": "6 Se (4 at 2.90 and 2 at 2.91 Å) [SmSe₆ octahedron]", "Y": "6 Se (4 at 2.86 and 2 at 2.87 Å) [YSe₆ octahedron]", "Se1": "3 Li (1 at 2.83 and 2 at 2.88 Å), 2 Y at 2.87 Å and 1 Sm at 2.91 Å", "Se2": "3 Li (1 at 2.82 and 2 at 2.87 Å), 2 Y at 2.86 Å and 1 Sm at 2.90 Å"}, "lowest_mixture_of_other_formulas": [{"formula": "LiYSe2", "space_group": "R-3m", "share_of_atoms": 0.667, "formation_energy_eV_per_atom": -1.961, "structure_is_from": "the Materials Project"}, {"formula": "LiSmSe2", "space_group": "R-3m", "share_of_atoms": 0.333, "formation_energy_eV_per_atom": -1.942, "structure_is_by_analogy": true}], "energy_above_that_mixture_meV_per_atom": 1}, "notes_on_the_results": {"notes": ["Through its 6 Se, each Li shares edges with 6 Li, 2 Sm and 4 Y, and corners with 2 Sm and 4 Y. Through its 6 Se, Sm shares edges with 6 Li and 6 Y, and corners with 6 Li. Through its 6 Se, Y shares edges with 6 Li, 3 Sm and 3 Y, and corners with 6 Li.", "The formation energy is relative to bcc Li, rhombohedral Sm, hcp Y (ferromagnetic in r²SCAN, unlike the real metal; the moments lower that metal by about 40 meV per Y atom) and trigonal Se.", "No moments survive from a start with parallel spins.", "The band gap is indirect, from Γ to the zone-boundary point k = (0, 1, 0). The least direct gap lies at the zone-boundary point k = (0.5, 0.5, −0.5). Here k is in the reciprocal axes of the conventional cell."]}, "run_times": {"relaxation_and_ground_state": ["The learned potential PET-OMat, first guess at the structure, which DFT may not use (12 atoms): 10 s on 4 vCPUs (AMD EPYC).", "Our DFT code, r²SCAN single point, 2 runs (12 atoms): 19 s (36 k-points, spin-polarised) and 44 s (135 k-points) on 4 vCPUs (Intel Xeon).", "Our DFT code, r²SCAN relaxation (12 atoms, 36 k-points, 6 steps): 21 s on 4 vCPUs (Intel Xeon).", "Our DFT code, r²SCAN single point with band energies (12 atoms, 36 k-points, bands at 65 k-points): 8 s on 16 vCPUs (Intel Xeon).", "Our DFT code, r²SCAN single point with band energies, 2 runs (12 atoms, 36 k-points): 13 s (bands at 15 k-points) and 14 s (bands at 32 k-points) on 4 vCPUs (Intel Xeon).", "Together these used 10 vCPU-minutes."]}}